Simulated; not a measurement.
{"material": "A free film of polar orthorhombic (Pca2₁) Hf0.5Zr0.5O2 with (011) faces, 8 layers of cations thick, at its crystal's own lattice, with 3 × (NH3 taken up) on each face of the cell", "series": ["A free film of polar orthorhombic (Pca2₁) Hf0.5Zr0.5O2 with (011) faces, 8 layers of cations thick, at its crystal's own lattice, with both faces ended alike. What changes is the ending.", "A free film of a compound in the phase polar orthorhombic (Pca2₁) with (011) faces, 8 layers of cations thick, at its crystal's own lattice, with 3 × (NH3 taken up) on each face of the cell. What changes is the compound.", "A free film of Hf0.5Zr0.5O2 with faces that come from the fluorite cube's {110}, 8 layers of cations thick, at its crystal's own lattice, with 3 × (NH3 taken up) on each face of the cell. What changes is the phase and its face.", "A free film of polar orthorhombic (Pca2₁) Hf0.5Zr0.5O2 with (011) faces, 8 layers of cations thick, at its crystal's own lattice, with n × (NH3 taken up) on each face of the cell. What changes is the number n."], "method": "Plane-wave PAW DFT in VASP 6.6.1, with static nuclei and a 600 eV cutoff, on a neutral periodic film of Zr8Hf8O32H18N6 with 14 Å of vacuum and a dipole correction. It was cut from the crystal's r²SCAN+rVV10 structure (indexed on a cell of 5.248, 5.039 and 5.061 Å at 90.0°, 90.2° and 90.0°), with a face of 5.248 × 7.142 Å at 89.9°. Hf and Zr fill alternate planes, which cross the film. Energies are on a 2×1 k-mesh that is shifted off Γ. Levels are on a 2×2 one with Γ, which can miss a band's edge, and so are HSE06's energies, as differences from r²SCAN+rVV10's. One-shot HSE06 is HSE06's energy and levels on r²SCAN+rVV10's orbitals, without self-consistency. There is no vibrational energy, substrate or electrode. The learned potential PET-MAD, with an electrostatic term of ours, relaxed 2345 arrangements of a face on 2 cuts of the crystal, with the inside held, and then 64 whole films. It also relaxed 4 starts made from the forms that like films take at another thickness or strain, in a smaller cell or in a like compound, or from its own with Hf and Zr exchanged. With steps from PET-MAD, r²SCAN+rVV10 relaxed 6 structures, and this is the lowest that keeps the phase. The others ended +0.00, +0.02, +0.03, +0.07 and -0.17 eV from it. No larger cell was searched, and no other phase unless this film or a like one fell into it. Every atom was free, with no symmetry. The other functionals' values are single points on that structure and on its crystal's. By our own marks, a film keeps its phase if at most a twentieth of its middle layers' bonds break, as few are new, and as vectors they lie within 0.35 Å of the crystal's on average. A bond that moves by over 1.2 Å counts as broken.", "known_errors": ["r²SCAN+rVV10's adsorption energies of water, with no vibrations, against 10 heats measured on oxides' powders: 39% off on average (our mark is 25%), and 10 are too large in size; the changes between them are 59% off (mark 50%), and 26 of 33 go the right way. This missed our marks.", "r²SCAN+rVV10's adsorption energies of water and ammonia, with no vibrations, against 6 from thermal desorption off single faces of TiO2 and MgO: 24% off on average (our mark is 25%), and 5 are too large in size; the changes between them are 40% off (mark 50%), and 6 of 6 go the right way. This met our marks.", "r²SCAN+rVV10's surface energies with water, against 7 measured on powders: 62% off on average (our mark is 25%), and 0 are too large in size; the changes between them are 92% off (mark 50%), and 13 of 17 go the right way. This missed our marks.", "The crystals' ionisation energies in HSE06, one-shot or self-consistent, against 9 from photoemission on oxides and GaN: 7% off on average (our mark is 10%), and 3 are too large in size; the changes between them are 71% off (mark 50%), and 24 of 27 go the right way. This missed our marks.", "A search with twice the effort, from another seed, found a lower form, by over 0.02 J/m², in 3 of 34 films with an ending or moved ions that keep their phase. The largest gain was 0.09 J/m², or 8% of their mean surface energy.", "The records give the forms so found, but a film with no such start may have missed as much.", "With hydrogen on the faces, the levels depend on which of several nearly tied arrangements is lowest. In 33 of our first 94 watered films with several forms, those within 0.1 eV of each other differed by over 0.5 eV in the vacuum's step, and by up to 1.9 eV, or 30% of an ionisation energy.", "In PBEsol, Quantum ESPRESSO's energies for each area differ from VASP's by 1.1% on average, in 82 of our bare films.", "On average over the 306 of our bare Hf0.5Zr0.5O2 films that had both, one-shot HSE06 differs from self-consistent HSE06 by 0.2% in the energy for each area, +0.05 eV (+0.6%) in the ionisation energy and +0.13 eV (+2.4%) in the gap."], "doubts": ["Some of these results are doubtful; see the notes after them."], "thickness_at_the_crystal's_density_nm": 1.43, "r²SCAN+rVV10_phase": "Of the 81 bonds that its middle has as cut, it has broken 0, and it has made 1 new. As vectors they lie 0.18 Å from the crystal's. The coordination there is 6.4. So it keeps its phase. It is only metastable, as another film that was found lies 0.17 eV a cell (11 meV per cation) lower in r²SCAN+rVV10, at the same lattice. Of the 81 bonds that that one's middle has as cut, it has broken 9, and it has made 8 new. As vectors they lie 0.55 Å from the crystal's. The coordination there is 6.3. So it has left its phase, as it was cut. Of the compound's crystals that we calculated, each turned and strained to fit, the nearest to its middle is tetragonal (P4₂/nmc), with the atoms a root-mean-square 0.17 Å off, and the next is polar orthorhombic (Pca2₁), at 0.42 Å. That is no close fit.", "energies": {"about": "The film's energy over that of its crystal and the gases, for the area of its two faces, so it's their mean. The cell takes up 6 NH3, as free molecules at 0 K.", "excess_energy_J_per_m2": {"r²SCAN+rVV10": 0.568, "r²SCAN": 0.526, "PBEsol": 0.404, "LDA": 0.174, "one-shot HSE06": 0.561, "spread_as_percent_of_the_main_value": 69}, "the_compound's_usual_phase": "monoclinic (P2₁/c)", "the_film's_energy_over_that_phase's_crystal_and_the_gases_meV_per_cation": {"r²SCAN+rVV10": 204.8, "r²SCAN": 208.6, "PBEsol": 173.3, "LDA": 94.2, "one-shot HSE06": 230.2}, "its_own_crystal's_part_of_that_meV_per_cation": {"r²SCAN+rVV10": 38.7, "r²SCAN": 54.6, "PBEsol": 55.2, "LDA": 43.3, "one-shot HSE06": 66.1}, "coverage": "8.00 × (NH3 taken up) per nm²", "energy_of_the_change_from_the_bare_film_eV": {"for": "each (NH3 taken up)", "r²SCAN+rVV10": -1.144, "r²SCAN": -0.975, "PBEsol": -0.973, "LDA": -1.329, "one-shot HSE06": -0.838, "methods_agree_on_the_sign": "yes"}}, "r²SCAN+rVV10_stress": {"about": "The film's stress beyond its crystal's, as the mean of its two faces. It's positive where a face would shrink, and x is along the cell's first axis.", "excess_stress_N_per_m": {"xx": -1.88, "yy": -1.31, "xy": 0.01}}, "r²SCAN+rVV10_polarisation": {"the_crystal's_bound_charge_by_formal_charges": "0.91 e on each face of the cell (39 μC/cm²), positive on the bottom", "cations'_mean_shift_against_the_anions_along_x_y_and_the_normal_A": {"in_the_crystal": [0.016, 0.204, -0.203], "in_the_film's_middle": [0.014, 0.195, -0.06]}, "about_that_shift": "The film's is the crystal's, plus the mean change in each middle cation's offset from the centre of the 8 anions that are its nearest in the unstrained crystal.", "that_shift_in_the_middle_along_the_crystal's_as_percent_of_it": 63}, "levels_eV": {"the_top's_vacuum_over_the_bottom's": {"r²SCAN+rVV10": 0.93, "r²SCAN": 0.92, "PBEsol": 0.77, "LDA": 0.78}, "about_the_edges": "Against the vacuum beside each face. The film's own edges are its last filled and first empty levels, wherever in the film they lie. The crystal's edges are those of the bulk, placed by the mean potential at the middle layers' cations, so they leave out surface states and confinement.", "the_film's_own_edges": {"r²SCAN+rVV10": {"top": {"ionisation_energy": 4.56, "electron_affinity": 1.9}, "bottom": {"ionisation_energy": 3.63, "electron_affinity": 0.97}, "gap": 2.65}, "one-shot HSE06": {"top": {"ionisation_energy": 5.23, "electron_affinity": 1.69}, "bottom": {"ionisation_energy": 4.3, "electron_affinity": 0.76}, "gap": 3.54}}, "the_crystal's_edges": {"r²SCAN+rVV10": {"top": {"ionisation_energy": 5.75, "electron_affinity": 1.18}, "bottom": {"ionisation_energy": 4.82, "electron_affinity": 0.25}, "gap": 4.58}, "one-shot HSE06": {"top": {"ionisation_energy": 6.51, "electron_affinity": 0.71}, "bottom": {"ionisation_energy": 5.58, "electron_affinity": -0.22}, "gap": 5.79}}, "change_in_the_crystal's_ionisation_energy_from_the_bare_film_as_the_faces'_mean": {"r²SCAN+rVV10": -0.96, "one-shot HSE06": -0.96, "methods_agree_on_the_sign": "yes"}}, "r²SCAN+rVV10_structure": {"about": "Coordinations are Hoppe's effective ones, with their weighted bond lengths. An anion's charge is Bader's, with its hydrogens'. A face's anions are those down to 1.2 Å under its outer layer of cations.", "space_group_within_0.05_A": "P1", "its_cut_leaves_two_like_faces": false, "the_crystal": {"coordination": 6.8, "bond_A": 2.139, "bader_charge_e": 2.67, "anions": ["4 O on 3 cations at 2.11 Å, -1.33 e", "4 O on 4 cations at 2.18 Å, -1.34 e"]}, "layers_of_cations_from_the_top": {"coordination": [6.7, 6.6, 6.6, 6.4, 6.5, 6.3, 6.9, 6.2], "bond_A": [2.157, 2.134, 2.129, 2.121, 2.128, 2.118, 2.15, 2.117], "bader_charge_e": [2.64, 2.66, 2.67, 2.67, 2.67, 2.66, 2.66, 2.61]}, "spacings_between_them_A": [1.683, 1.852, 1.729, 1.865, 1.73, 1.949, 1.503], "their_changes_from_the_crystal's_percent": [-5.3, 3.2, -2.7, 4.0, -2.6, 8.6, -15.4], "each_face's_anions_and_any_foreign_ones_inside": {"top": ["1 NH2 on 1 cation at 2.21 Å, -0.64 e", "2 NH3 on 1 cation at 2.35 Å, +0.04 e", "1 O on 2 cations at 2.05 Å, -1.29 e", "3 O on 3 cations at 2.09 Å, -1.30 e", "1 OH on 2 cations at 2.20 Å, -0.72 e"], "bottom": ["1 NH2 on 2 cations at 2.31 Å, -0.64 e", "1 NH3 on 0 cations, +0.01 e", "1 NH3 on 1 cation at 2.39 Å, +0.05 e", "3 O on 3 cations at 2.11 Å, -1.31 e", "1 OH on 1 cation at 2.04 Å, -0.71 e"]}, "cell_A": [[5.248, 0.0, 0.0], [0.018, 7.142, 0.0], [0.0, 0.0, 33.1]], "fractional_positions": {"H": "0.3004 0.2285 0.7882; 0.5666 0.7665 0.7776; 0.6987 0.1408 0.7758; 0.1723 0.4167 0.7682; 0.5401 0.5366 0.7679; 0.8161 0.6488 0.7607; 0.9375 0.2250 0.7491; 0.8156 0.0220 0.7358; 0.1730 0.9299 0.7155; 0.5498 0.5419 0.3018; 0.7029 0.7323 0.2953; 0.5976 0.2351 0.2617; 0.0738 0.6539 0.2519; 0.8857 0.0070 0.2460; 0.2221 0.4466 0.2443; 0.9087 0.4636 0.2428; 0.3726 0.1317 0.2364; 0.6230 0.2070 0.2118", "N": "0.3042 0.3147 0.7638; 0.6237 0.6613 0.7591; 0.7700 0.1521 0.7475; 0.6710 0.6305 0.3164; 0.0672 0.5124 0.2569; 0.5017 0.2376 0.2347", "O": "0.3577 0.9557 0.7162; 0.2648 0.5119 0.6989; 0.8688 0.8729 0.6973; 0.7379 0.4573 0.6908; 0.1327 0.2173 0.6617; 0.6203 0.1401 0.6469; 0.2379 0.7556 0.6449; 0.7339 0.7055 0.6346; 0.3383 0.4668 0.6028; 0.8553 0.3911 0.5942; 0.2578 0.0069 0.5903; 0.7609 0.9657 0.5835; 0.1334 0.7231 0.5490; 0.6325 0.6513 0.5375; 0.2226 0.2502 0.5353; 0.7186 0.2156 0.5313; 0.3490 0.9651 0.4948; 0.8546 0.9099 0.4834; 0.2839 0.5023 0.4813; 0.7803 0.4668 0.4776; 0.1376 0.2225 0.4419; 0.6326 0.1523 0.4271; 0.2256 0.7492 0.4266; 0.7211 0.7164 0.4227; 0.8432 0.4108 0.3801; 0.3286 0.4688 0.3783; 0.2710 0.0125 0.3750; 0.7684 0.9609 0.3647; 0.1714 0.7392 0.3289; 0.2806 0.2394 0.3167; 0.7856 0.2330 0.3148; 0.9995 0.9329 0.2623", "Zr": "0.4518 0.2576 0.7026; 0.9567 0.9800 0.6422; 0.4588 0.7472 0.5901; 0.9686 0.4755 0.5379; 0.4743 0.2398 0.4822; 0.9676 0.9830 0.4261; 0.4707 0.7518 0.3738; 0.0399 0.4683 0.3283", "Hf": "0.5397 0.7162 0.6905; 0.0249 0.4948 0.6492; 0.5236 0.2268 0.5894; 0.0217 0.9992 0.5371; 0.5318 0.7275 0.4801; 0.0270 0.4974 0.4317; 0.5474 0.2277 0.3662; 0.0423 0.0150 0.3210"}}, "notes_on_the_results": {"doubts": ["By formal charges, the crystal's polarisation and any moved ions leave over 11 μC/cm² on each face. So its energy and stress include those of the field and the changed polarisation throughout it, and aren't its faces' own.", "The bare film that its change counts from is only metastable, 0.35 J/m² over one that has left the phase, in r²SCAN+rVV10.", "No barrier towards the lower film was calculated, so this one may only rest on a shoulder on the way there.", "Some of its molecules are on no cation, and can turn at little cost, so its levels and the vacuum's step are those of just one of many nearly tied arrangements."]}, "run_times": ["a crystal's r²SCAN+rVV10 relaxation in VASP, with steps from PET-MAD, 5 runs (12 to 24 atoms): 246 to 776 s each on 16 vCPUs (AMD EPYC, Intel Xeon).", "a search of the faces with the learned potential PET-MAD, 6 runs (48 to 72 atoms): 553 to 1,913 s each on 16 vCPUs (AMD EPYC, Intel Xeon).", "a film's r²SCAN+rVV10 relaxation in VASP, with steps from PET-MAD, 12 runs (48 to 72 atoms): 423 to 2,193 s each on 16 vCPUs (AMD EPYC, Intel Xeon).", "relaxations with the learned potential PET-MAD, 5 runs (48 to 72 atoms): 47 to 100 s each on 8 vCPUs (AMD EPYC, Intel Xeon).", "a film's single points in VASP, in r²SCAN+rVV10, r²SCAN, PBEsol and the LDA, with Bader's charges by critic2, 2 runs (48 to 72 atoms): 595 to 1,142 s each on 16 vCPUs (AMD EPYC, Intel Xeon).", "a film's one-shot HSE06 single point in VASP, after one in r²SCAN+rVV10, 2 runs (48 to 72 atoms): 780 to 1,063 s each on 16 vCPUs (AMD EPYC).", "a crystal's single points in VASP, in r²SCAN+rVV10, r²SCAN, PBEsol and the LDA, with Bader's charges by critic2 (12 atoms): 135 s on 8 vCPUs (AMD EPYC).", "a crystal's one-shot HSE06 single point in VASP, after one in r²SCAN+rVV10, 3 runs (12 atoms): 174 to 210 s each on 8 vCPUs (AMD EPYC).", "a crystal's single points in VASP, in r²SCAN+rVV10, r²SCAN, PBEsol and the LDA, with Bader's charges by critic2, 2 runs (12 atoms): 169 to 322 s each on 16 vCPUs (AMD EPYC).", "a film's HSE06 single point in VASP, after one in r²SCAN+rVV10 (48 atoms): 4,811 s on 32 vCPUs (AMD EPYC).", "a crystal's HSE06 single point in VASP, after one in r²SCAN+rVV10 (12 atoms): 1,441 s on 32 vCPUs (AMD EPYC).", "a molecule's r²SCAN+rVV10 relaxation in VASP, and its single points in the other functionals (4 atoms): 344 s on 16 vCPUs (Intel Xeon)."]}